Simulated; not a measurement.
{"formula": "Sr2CuO2Br2", "space_group": "I4/mmm", "property": "relaxed structure and ground state", "method": {"name": "PBE", "program": "dft", "in_general": "The crystal is relaxed with density functional theory in a plane-wave PAW code, using PBE, a GGA functional, with spin. DFT starts from a learned potential's guess (PET-MAD or PET-OMat) where that lies near the starting structure, and from the starting structure too where the guess goes far. A few collinear magnetic orders are tried wherever a moment survives, and the relaxation keeps the starting symmetry unless such an order lowers it. All this is at 0 K, for perfectly ordered crystals, without zero-point energy, spin–orbit coupling, a Hubbard U or long-range dispersion forces."}, "structure": {"cell": {"a": 3.989, "c": 19.661}, "sites": [["Sr", "4e", 0, 0, 0.4136], ["Cu", "2a", 0, 0, 0], ["O", "4c", 0, 0.5, 0], ["Br", "4e", 0, 0, 0.1617]], "relaxed_in": "PBE", "starting_structure": "a calculated one from the Materials Project", "before_relaxation": {"space_group": "I4/mmm", "cell": {"a": 3.994, "c": 18.932}, "sites": [["Sr", "4e", 0, 0, 0.4101], ["Cu", "2a", 0, 0, 0], ["O", "4c", 0, 0.5, 0], ["Br", "4e", 0, 0, 0.1679]]}}, "values": {"volume_Å3_per_atom": 22.35, "density_g_per_cm3": 4.57, "formation_energy_eV_per_atom": -1.929, "band_gap_eV": 0.0, "magnetic_order": "none"}, "notes_on_the_results": {"notes": ["Relaxed Sr₂CuO₂Br₂: space group I4/mmm, 7 atoms in the primitive cell, 22.35 Å³ per atom, 4.57 g/cm³", "Neighbours: Sr has 4 O at 2.62 Å and 4 Br at 3.19 Å [SrO₄Br₄ square antiprism]. Cu has 4 O at 1.99 Å and 2 Br at 3.18 Å [CuO₄Br₂ octahedron, uneven bonds]. O has 2 Cu at 1.99 Å (180° apart) and 4 Sr at 2.62 Å. Br has 1 Cu at 3.18 Å and 4 Sr at 3.19 Å. The shortest Sr–Cu distance is 3.29 Å, Sr–Sr 3.40 Å and Cu–Cu 3.99 Å.", "The strongest bonds, judged by their lengths, form layers, and the shortest contact between those is Br–Br at 4.47 Å.", "Formation energy: −1.929 eV per atom, from fcc Sr (space group Fm-3m), fcc Cu (space group Fm-3m), O₂ molecules and solid Br₂ (space group Cmce).", "Magnetism: no moments.", "No state is clearly lower than this one, of those found from five collinear starts. On the structure relaxed from parallel spins, rougher runs with fewer k-points give the states these energies in meV per Cu, by the share of Cu–Cu pairs that are opposed: all at 3.99 Å (0.2 μB on Cu), −9.4; no moments, 0. With each relaxed and with the full k-points, the lowest of them lies 2.6 meV per Cu below this state, which is too little to count.", "Band gap (PBE): none, so it is a metal. The density of states at the Fermi level, averaged over about 0.1 eV, is 0.12 per eV per atom."]}, "run_times": {"this_calculation": ["PBE single point, 8 runs: from 2 s (7 atoms, 128 k-points, light settings) to 16 s (14 atoms, 100 k-points, spin-polarised, light settings) on 4 vCPUs (AMD EPYC), summing to 55 s.", "PBE relaxation, 7 runs: from 39 s (7 atoms, 400 k-points, spin-polarised, 16 steps) to 5.8 min (14 atoms, 280 k-points, spin-polarised, 4 steps) on 16 vCPUs, summing to 14 min.", "PBE relaxation, 3 runs (7 atoms): from 10 s (675 k-points, 2 steps) to 50 s (256 k-points, spin-polarised, 6 steps) on 4 vCPUs (AMD EPYC), summing to 1.8 min.", "PBE single point with band energies (7 atoms, 288 k-points, bands at 157 k-points): 10 s on 4 vCPUs (AMD EPYC).", "Together these used 3.8 vCPU-hours."]}}